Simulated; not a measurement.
{"formula": "Co3TeO8", "space_group": "P1", "property": "band gap", "method": {"name": "HSE06, without phonons or spin–orbit coupling, but for the values that name the coupling", "program": "dft", "known_error": "In our tests on 44 magnetic insulators of 3d metals, HSE06 missed the measured gap, mostly an edge of absorption, by 0.7 eV on average, and was usually too wide."}, "notes": ["The least direct gap is taken within one spin.", "HSE06 can hold up moments and open a false gap in a compound that is really a metal, as many with one d electron or a mixed valence are.", "That is with the moments along c, and is only an estimate, since a magnet's band edges may be other states in the two methods.", "Coordinates of k are in the reciprocal axes of the conventional cell.", "The remaining notes are on the crystal's structure and ground state.", "The crystal's structure is within 0.1 Å of space group P2.", "r²SCAN+U can choose the wrong magnetic order, or give one to a crystal that really has none.", "With a U, an order of the d orbitals can distort a crystal far more than it really does."], "caution": "The crystal's structure or ground state is in some doubt; see the notes after the results.", "values": {"band_gap_eV": 1.22, "gap_type": "indirect", "valence_top_at": "zone-boundary point k = (0, 0.5, 0)", "conduction_bottom_at": "zone-boundary point k = (0, 0, 0.5)", "least_direct_gap_eV": 1.35, "least_direct_gap_at": "zone-boundary point k = (0.5, 0, −0.5)", "band_gap_with_spin_orbit_eV": 1.22, "sizes_of_the_largest_moments_within_atomic_spheres_μB": {"O": 0.55, "Co": 0.19}}, "structure": {"cell": {"a": 4.302, "b": 4.853, "c": 5.332, "alpha": 90, "beta": 90.02, "gamma": 90.97}, "sites": [["Co", "1a", 0, 0, 0], ["Co", "1a", 0.0011, 0.4999, 0.2784], ["Co", "1a", 0.5008, 0.5013, 0.8032], ["Te", "1a", 0.5002, 0.0009, 0.5003], ["O", "1a", 0.2349, 0.3313, 0.0319], ["O", "1a", 0.2395, 0.8312, 0.25], ["O", "1a", 0.2611, 0.8216, 0.7619], ["O", "1a", 0.267, 0.3323, 0.5351], ["O", "1a", 0.7337, 0.6699, 0.5342], ["O", "1a", 0.7382, 0.1785, 0.7634], ["O", "1a", 0.7652, 0.1677, 0.253], ["O", "1a", 0.7668, 0.6657, 0.0284]], "relaxed_in": "r²SCAN+U (U = 2.3 eV on Co)", "starting_structure": "a calculated one from the Alexandria database"}, "ground_state": {"method": "r²SCAN+U", "program": "dft", "energy_above_hull_meV_per_atom": 82, "band_gap_eV": 0.14, "band_gap_with_spin_orbit_eV": 0.14, "magnetic_order": "ferromagnetic"}, "notes_on_the_results": {"notes": ["Both edges belong to the minority spin.", "Spin–orbit coupling doesn't change the gap in r²SCAN+U on this structure, and so is taken not to change HSE06's.", "The coupling changes the ground state's gap by at most a third, and on average narrows its direct gaps by under a third of the least one, so the bands are taken not to be inverted by it.", "The remaining notes are on the crystal's structure and ground state.", "The crystal's relaxation began in space group P2 with 12 atoms in the primitive cell, and didn't keep that symmetry."]}, "run_times": {"this_property": ["HSE06 single point with band energies, 2 runs (12 atoms, 60 k-points, spin-polarised): 81 s (bands at 9 k-points) and 85 s (bands at 7 k-points) on 16 vCPUs (Intel Xeon)."]}}